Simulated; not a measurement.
{"material": "CoAl(110) on YOF(0001) (rhombohedral oxyfluoride structure)", "family": "metal films on oxides and halides", "design": {"metal": "CoAl(110)", "substrate": "YOF(0001)"}, "interface": "CoAl(110) on YOF(0001) (rhombohedral oxyfluoride structure)", "metal_structure": "caesium chloride", "model": "A clean film on a clean face, at 0 K. It is strained to a common cell with at least six of its atoms to a layer, and never to a smaller one or a multiple of that, even where the two lattices match, so it usually meets the face at many different sites. The work of adhesion is the work to part them, or twice the metal's surface energy if that is less. The contact angle follows from it by the Young–Dupré equation.", "method": "r²SCAN+rVV10 with PAW at 450 eV, in the DFT code. The learned potential PET-MAD searched for the face's reconstruction and the film's placing, and DFT relaxed the lowest that it found, with the ceramic's lower half held and the film's outer layers rigid. There is no dipole correction. Each material's crystal and surface energy, and an insulator's band edges, were calculated once beforehand, and aren't among this design's timed runs.", "check_against_measurements": {"summary": "The work of adhesion was compared with published wetting, mostly read at second hand (Harding 1970, Ogino 1973, Li 1992, Gladkikh 2015, and others). Nearly all is of liquid drops, whose works were divided by 0.78, the median ratio of the liquids' measured tensions to the calculated surface energies. On 46 pairs, changes were 0.73 J/m² off, against 0.84 for predicting none, but changes of substrate alone were no better than predicting none, and Fe, Co and Ni on silica came out about 1 J/m² too low. So the least change is supported only for a change of metal. A single contact angle, fitted to all pairs, does better, at 0.60. Pairs that reacted in the laboratory were left out, though some are allowed here, such as Ti on MgO. The angle was not scored, and the height and the barrier are unchecked. Three pairs that were found later, on Y₂O₃ and BaTiO₃, were missed by 0.4 to 0.6 J/m², and leave those figures nearly as they are. Only 16 of the listed crystals were compared, so the rest are unchecked, as are films of Sb, Bi and compounds.", "properties": {"work of adhesion": {"bar": "missed, with an error in a change of 0.73 J/m² where at most 0.45 was allowed, and 73% of signs right where 80% were needed", "least_change_taken_as_resolved": "0.8 J/m²"}}, "failed": {"a work of adhesion's change between two substrates": "an error in a change of 0.68 J/m², against a bar of 0.45 and 0.60 for predicting no change"}}, "warnings": ["The film is perfectly ordered, and none of its elements is let gather at a face. Its contact angle is only formal."], "work_of_adhesion_J_per_m2": 0.43, "work_to_part_J_per_m2": 0.43, "work_to_part_before_sides_relax_J_per_m2": 0.63, "work_to_part_by_PET_MAD_J_per_m2": 0.23, "given_back_as_sides_relax_J_per_m2": {"film": 0.09, "ceramic": 0.12}, "contact_angle_degrees": 147, "metal_surface_energy_J_per_m2": 2.67, "ceramic_surface_energy_mean_of_both_faces_J_per_m2": 0.68, "first_layer_above_highest_ceramic_atom_angstrom": 2.32, "first_layer_to_nearest_ceramic_atom": {"Al–F": {"least_angstrom": 1.93, "mean_angstrom": 2.82, "film_atoms": 8, "film_atoms_near_the_least": 2, "near_means_within_angstrom": 0.35}, "Al–Y": {"least_angstrom": 3.7, "mean_angstrom": 3.83, "film_atoms": 8, "film_atoms_near_the_least": 8, "near_means_within_angstrom": 0.35}, "Al–O": {"least_angstrom": 4.15, "mean_angstrom": 4.35, "film_atoms": 8, "film_atoms_near_the_least": 6, "near_means_within_angstrom": 0.35}, "Co–F": {"least_angstrom": 2.9, "mean_angstrom": 3.15, "film_atoms": 8, "film_atoms_near_the_least": 4, "near_means_within_angstrom": 0.35}, "Co–Y": {"least_angstrom": 3.79, "mean_angstrom": 4.02, "film_atoms": 8, "film_atoms_near_the_least": 6, "near_means_within_angstrom": 0.35}, "Co–O": {"least_angstrom": 4.33, "mean_angstrom": 4.54, "film_atoms": 8, "film_atoms_near_the_least": 7, "near_means_within_angstrom": 0.35}}, "in_the_top_angstrom_of_a_cell_of_the_bare_face": "1 F", "area_angstrom2": 86.9, "film_principal_strains": [0.0391, -0.069], "angle_as_laid_between_film_shortest_in_plane_bond_and_face_shortest_repeat_degrees": 4.7, "k_mesh": [4, 2, 1], "electron_barrier_with_HSE06_edges_eV": 3.16, "ceramic_HSE06_gap_on_its_mesh_eV": 6.66, "barrier_range_over_the_middle_atoms_eV": 0.23, "barrier_definition": "The bulk's HSE06 conduction edge, lined up on the electrostatic potential at the slab's middle atoms, less the slab's r²SCAN+rVV10 Fermi level. The range is the span of those atoms' line-ups. That span is between single sites of a thin, relaxed slab, and isn't the mean's error. In 173 test designs the innermost atoms alone moved the mean by at most about 0.25 eV.", "bulk_HSE06_and_r2SCAN_edges_seconds_on_16_CPUs": 13, "crystals": ["YOF is indexed in R-3m, with a = 3.786 Å, c = 18.834 Å, as DFT relaxed it. It started from the Crystallography Open Database's entry 2106385, which PET-MAD relaxed first.", "CoAl is indexed in Pm-3m, with a = 2.818 Å, as DFT relaxed it. It started from the Materials Project's entry mp-284, which PET-MAD relaxed first."], "structure_relaxed_by_PET_MAD": {"cell_angstrom": [[5.679, 3.279, 0.0], [-3.786, 13.115, 0.0], [0.0, 0.0, 30.742]], "elements": ["F", "F", "F", "F", "F", "F", "F", "Y", "Y", "Y", "Y", "Y", "Y", "Y", "O", "O", "O", "O", "O", "O", "O", "O", "O", "O", "O", "O", "O", "O", "Y", "Y", "Y", "Y", "Y", "Y", "Y", "F", "F", "F", "F", "F", "F", "F", "F", "F", "F", "F", "F", "F", "F", "Y", "Y", "Y", "Y", "Y", "Y", "Y", "O", "O", "O", "O", "O", "O", "O", "O", "O", "O", "O", "O", "O", "O", "Y", "Y", "Y", "Y", "Y", "Y", "Y", "F", "F", "F", "F", "F", "F", "F", "Al", "Al", "Al", "Al", "Al", "Al", "Al", "Al", "Co", "Co", "Co", "Co", "Co", "Co", "Co", "Co", "Al", "Al", "Al", "Al", "Al", "Al", "Al", "Al", "Co", "Co", "Co", "Co", "Co", "Co", "Co", "Co", "Al", "Al", "Al", "Al", "Al", "Al", "Al", "Al", "Co", "Co", "Co", "Co", "Co", "Co", "Co", "Co", "Al", "Al", "Al", "Al", "Al", "Al", "Al", "Al", "Co", "Co", "Co", "Co", "Co", "Co", "Co", "Co"], "positions_angstrom": [[-1.894, 9.835, 5.5], [-0.001, 13.114, 5.5], [-0.001, 6.556, 5.5], [1.892, 9.835, 5.5], [1.892, 16.393, 5.5], [1.892, 3.278, 5.5], [3.785, 6.556, 5.5], [-0.0, 10.928, 6.562], [1.892, 14.207, 6.562], [1.892, 7.649, 6.562], [-1.894, 7.649, 6.562], [-1.894, 14.207, 6.562], [3.786, 4.37, 6.562], [-0.0, 4.37, 6.562], [1.892, 12.021, 7.126], [-1.894, 12.021, 7.126], [3.785, 8.742, 7.126], [-0.001, 8.742, 7.126], [-0.001, 15.3, 7.126], [-0.001, 2.185, 7.126], [1.892, 5.464, 7.126], [-0.0, 10.928, 8.813], [1.893, 14.207, 8.813], [1.893, 7.65, 8.813], [-1.893, 7.65, 8.813], [-1.893, 14.207, 8.813], [3.786, 4.371, 8.813], [-0.0, 4.371, 8.813], [1.893, 12.021, 9.375], [-1.893, 12.021, 9.375], [3.786, 8.743, 9.375], [-0.0, 8.743, 9.375], [-0.0, 15.3, 9.375], [-0.0, 2.185, 9.375], [1.893, 5.464, 9.375], [-1.893, 9.836, 10.426], [0.0, 13.115, 10.426], [0.0, 6.558, 10.426], [1.893, 9.836, 10.426], [0.0, 0.0, 10.426], [1.893, 3.279, 10.426], [3.786, 6.558, 10.426], [1.889, 12.026, 11.841], [-1.893, 12.017, 11.853], [3.788, 8.756, 11.835], [-0.014, 8.743, 11.848], [3.806, 2.176, 11.845], [0.013, 2.183, 11.828], [1.899, 5.459, 11.834], [-1.895, 9.834, 12.884], [0.0, 13.114, 12.864], [-0.007, 6.559, 12.843], [1.882, 9.829, 12.851], [1.908, 16.389, 12.87], [1.913, 3.291, 12.847], [3.8, 6.544, 12.839], [-0.002, 10.926, 13.45], [1.903, 14.186, 13.477], [1.905, 7.642, 13.41], [-1.923, 7.655, 13.458], [-1.889, 14.227, 13.44], [3.819, 4.367, 13.436], [0.001, 4.367, 13.42], [-1.852, 9.835, 15.233], [-0.02, 13.104, 15.15], [-0.004, 6.571, 15.095], [1.859, 9.795, 15.158], [1.917, 16.375, 15.164], [1.929, 3.332, 15.128], [3.784, 6.536, 15.133], [0.02, 10.944, 15.699], [1.867, 14.189, 15.722], [1.914, 7.605, 15.651], [-1.916, 7.6, 15.692], [-1.893, 14.273, 15.683], [3.823, 4.376, 15.708], [0.006, 4.386, 15.656], [1.866, 12.006, 16.713], [-1.884, 12.152, 16.909], [3.836, 8.736, 16.742], [0.096, 8.501, 16.957], [-0.004, 15.28, 16.764], [0.054, 2.223, 16.694], [1.778, 5.5, 16.838], [2.903, 7.637, 19.196], [2.432, 3.51, 19.198], [0.78, 12.126, 19.131], [0.276, 8.09, 18.86], [-0.183, 3.936, 19.23], [1.242, 16.214, 19.185], [-1.842, 12.502, 18.825], [-2.318, 8.475, 19.21], [1.842, 9.868, 19.339], [1.379, 5.796, 19.148], [-0.302, 14.342, 19.242], [-0.771, 10.316, 19.335], [-1.252, 6.231, 19.24], [3.968, 5.356, 19.308], [-2.907, 14.782, 19.257], [2.306, 13.99, 19.352], [3.144, 9.662, 21.245], [2.648, 5.578, 21.213], [0.991, 14.181, 21.242], [0.531, 10.082, 21.249], [0.064, 5.974, 21.187], [-0.411, 1.873, 21.24], [-1.601, 14.586, 21.21], [-2.072, 10.483, 21.262], [1.578, 7.815, 21.23], [1.125, 3.729, 21.269], [-0.553, 12.347, 21.222], [-0.981, 8.217, 21.231], [4.198, 7.412, 21.273], [-0.062, 16.433, 21.269], [-3.117, 12.74, 21.239], [2.061, 11.924, 21.268], [2.897, 7.617, 23.249], [2.424, 3.518, 23.249], [0.768, 12.125, 23.249], [0.294, 8.027, 23.249], [-0.179, 3.928, 23.249], [1.241, 16.224, 23.249], [-1.835, 12.535, 23.249], [-2.308, 8.436, 23.249], [1.833, 9.871, 23.249], [1.359, 5.772, 23.249], [-0.297, 14.379, 23.249], [-0.77, 10.281, 23.249], [-1.244, 6.182, 23.249], [3.962, 5.363, 23.249], [-2.9, 14.789, 23.249], [2.306, 13.969, 23.249], [3.134, 9.666, 25.242], [2.661, 5.568, 25.242], [1.004, 14.174, 25.242], [0.531, 10.076, 25.242], [0.058, 5.977, 25.242], [-0.415, 1.879, 25.242], [-1.598, 14.584, 25.242], [-2.072, 10.486, 25.242], [1.596, 7.822, 25.242], [1.123, 3.723, 25.242], [-0.534, 12.33, 25.242], [-1.007, 8.232, 25.242], [4.199, 7.412, 25.242], [-0.06, 16.428, 25.242], [-3.136, 12.74, 25.242], [2.069, 11.92, 25.242]]}, "structure_relaxed_by_DFT": {"cell_angstrom": [[5.679, 3.279, 0.0], [-3.786, 13.115, 0.0], [0.0, 0.0, 30.742]], "elements": ["F", "F", "F", "F", "F", "F", "F", "Y", "Y", "Y", "Y", "Y", "Y", "Y", "O", "O", "O", "O", "O", "O", "O", "O", "O", "O", "O", "O", "O", "O", "Y", "Y", "Y", "Y", "Y", "Y", "Y", "F", "F", "F", "F", "F", "F", "F", "F", "F", "F", "F", "F", "F", "F", "Y", "Y", "Y", "Y", "Y", "Y", "Y", "O", "O", "O", "O", "O", "O", "O", "O", "O", "O", "O", "O", "O", "O", "Y", "Y", "Y", "Y", "Y", "Y", "Y", "F", "F", "F", "F", "F", "F", "F", "Al", "Al", "Al", "Al", "Al", "Al", "Al", "Al", "Co", "Co", "Co", "Co", "Co", "Co", "Co", "Co", "Al", "Al", "Al", "Al", "Al", "Al", "Al", "Al", "Co", "Co", "Co", "Co", "Co", "Co", "Co", "Co", "Al", "Al", "Al", "Al", "Al", "Al", "Al", "Al", "Co", "Co", "Co", "Co", "Co", "Co", "Co", "Co", "Al", "Al", "Al", "Al", "Al", "Al", "Al", "Al", "Co", "Co", "Co", "Co", "Co", "Co", "Co", "Co"], "positions_angstrom": [[-1.894, 9.835, 5.5], [-0.001, 13.114, 5.5], [-0.001, 6.556, 5.5], [1.892, 9.835, 5.5], [1.892, 16.393, 5.5], [1.892, 3.278, 5.5], [3.785, 6.556, 5.5], [-0.0, 10.928, 6.562], [1.892, 14.207, 6.562], [1.892, 7.649, 6.562], [-1.894, 7.649, 6.562], [-1.894, 14.207, 6.562], [3.786, 4.37, 6.562], [-0.0, 4.37, 6.562], [1.892, 12.021, 7.126], [-1.894, 12.021, 7.126], [3.785, 8.742, 7.126], [-0.001, 8.742, 7.126], [-0.001, 15.3, 7.126], [-0.001, 2.185, 7.126], [1.892, 5.464, 7.126], [-0.0, 10.928, 8.813], [1.893, 14.207, 8.813], [1.893, 7.65, 8.813], [-1.893, 7.65, 8.813], [-1.893, 14.207, 8.813], [3.786, 4.371, 8.813], [-0.0, 4.371, 8.813], [1.893, 12.021, 9.375], [-1.893, 12.021, 9.375], [3.786, 8.743, 9.375], [-0.0, 8.743, 9.375], [-0.0, 15.3, 9.375], [-0.0, 2.185, 9.375], [1.893, 5.464, 9.375], [-1.893, 9.836, 10.426], [0.0, 13.115, 10.426], [0.0, 6.558, 10.426], [1.893, 9.836, 10.426], [0.0, 0.0, 10.426], [1.893, 3.279, 10.426], [3.786, 6.558, 10.426], [1.893, 12.025, 11.795], [-1.893, 12.005, 11.808], [3.788, 8.767, 11.786], [-0.023, 8.747, 11.806], [3.82, 2.169, 11.794], [0.021, 2.181, 11.781], [1.91, 5.464, 11.78], [-1.888, 9.834, 12.877], [0.006, 13.112, 12.842], [-0.005, 6.566, 12.815], [1.877, 9.83, 12.833], [1.925, 16.378, 12.846], [1.92, 3.288, 12.809], [3.813, 6.55, 12.799], [0.001, 10.933, 13.415], [1.907, 14.173, 13.451], [1.91, 7.645, 13.356], [-1.936, 7.657, 13.432], [-1.873, 14.22, 13.384], [3.834, 4.36, 13.376], [0.018, 4.385, 13.356], [-1.824, 9.846, 15.201], [-0.021, 13.099, 15.112], [-0.006, 6.588, 15.032], [1.831, 9.787, 15.115], [1.958, 16.365, 15.096], [1.924, 3.312, 15.034], [3.814, 6.55, 15.024], [0.034, 10.957, 15.678], [1.87, 14.195, 15.701], [1.937, 7.585, 15.598], [-1.919, 7.588, 15.667], [-1.887, 14.288, 15.641], [3.826, 4.386, 15.628], [0.024, 4.39, 15.601], [1.901, 12.005, 16.608], [-1.88, 12.216, 16.942], [3.809, 8.713, 16.577], [0.098, 8.385, 16.987], [0.015, 15.332, 16.592], [0.028, 2.227, 16.563], [1.896, 5.468, 16.568], [2.85, 7.646, 19.299], [2.381, 3.527, 19.278], [0.725, 12.142, 19.27], [0.232, 8.097, 18.892], [-0.225, 3.936, 19.314], [1.202, 16.215, 19.279], [-1.88, 12.493, 18.874], [-2.357, 8.468, 19.308], [1.781, 9.882, 19.446], [1.308, 5.807, 19.387], [-0.356, 14.348, 19.403], [-0.816, 10.312, 19.445], [-1.28, 6.241, 19.41], [3.922, 5.362, 19.441], [-2.933, 14.773, 19.401], [2.268, 13.993, 19.462], [3.095, 9.679, 21.371], [2.611, 5.589, 21.358], [0.955, 14.192, 21.372], [0.488, 10.098, 21.374], [0.017, 5.987, 21.348], [-0.451, 1.884, 21.366], [-1.64, 14.6, 21.353], [-2.112, 10.492, 21.384], [1.531, 7.839, 21.352], [1.084, 3.737, 21.379], [-0.597, 12.354, 21.348], [-1.025, 8.236, 21.351], [4.155, 7.424, 21.382], [-0.103, 16.443, 21.375], [-3.158, 12.75, 21.351], [2.023, 11.935, 21.38], [2.856, 7.63, 23.384], [2.383, 3.532, 23.384], [0.727, 12.139, 23.384], [0.253, 8.04, 23.384], [-0.22, 3.942, 23.384], [1.2, 16.237, 23.384], [-1.876, 12.548, 23.384], [-2.35, 8.45, 23.384], [1.791, 9.885, 23.384], [1.318, 5.786, 23.384], [-0.338, 14.393, 23.384], [-0.812, 10.294, 23.384], [-1.285, 6.196, 23.384], [3.921, 5.376, 23.384], [-2.941, 14.803, 23.384], [2.265, 13.983, 23.384], [3.093, 9.68, 25.376], [2.62, 5.581, 25.376], [0.963, 14.188, 25.376], [0.49, 10.09, 25.376], [0.017, 5.991, 25.376], [-0.456, 1.892, 25.376], [-1.64, 14.598, 25.376], [-2.113, 10.499, 25.376], [1.555, 7.835, 25.376], [1.082, 3.737, 25.376], [-0.575, 12.344, 25.376], [-1.048, 8.245, 25.376], [4.158, 7.425, 25.376], [-0.102, 16.442, 25.376], [-3.178, 12.753, 25.376], [2.028, 11.934, 25.376]]}, "notes_on_the_results": {"warnings": ["The ceramic's top, from which the height is taken, is at its highest F, and 0.27 Å above the bare face's. Of the atoms in its outer 1 Å, 2 of 7 F have risen by 0.22 to 0.27 Å and 5 of 7 F have sunk by 0.10 to 0.15 Å."]}, "run_times": ["search of a film's placings with PET-MAD (148 atoms): 89 s on 16 vCPUs (Intel Xeon).", "r²SCAN+rVV10 relaxation of a slab, 5 runs (64 to 148 atoms): 34 to 718 s each on 16 vCPUs (AMD EPYC, Intel Xeon).", "r²SCAN+rVV10 levels of a slab (148 atoms): 88 s on 16 vCPUs (AMD EPYC)."]}